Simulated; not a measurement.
{"formula": "CsAg2BiS3", "space_group": "P2_1/c", "property": "effective masses", "method": {"name": "r²SCAN+rVV10 without spin–orbit coupling or phonons, as the bare bands' conductivity masses, averaged over each edge's carriers at 300 K", "program": "The DFT code and BoltzTraP2 26.3.1", "known_error": "Without spin–orbit coupling, masses in compounds of Tl, Pb, Bi, Po or At can be far off, and in our tests on two lead chalcogenides were about four times the measured ones or more."}, "notes": ["A carrier's mass is the harmonic mean over directions.", "The distance to the next band is the least at one k-point, among the states within 0.1 eV of the edge.", "Spin–orbit coupling on its heavy atoms can change the masses markedly.", "Coordinates of k are in the reciprocal axes of the conventional cell.", "The remaining notes are on the crystal's structure and ground state.", "r²SCAN+rVV10 puts Cu's and Ag's filled d levels too high, so such a compound's gap is typically 0.6 to 1.1 eV too narrow, and can close.", "With spin–orbit coupling a gap in r²SCAN+rVV10 is usually too narrow, so it needn't be nearer the real one than the gap without."], "caution": "The crystal's structure or ground state is in some doubt; see the notes after the results.", "values": {"electron_mass_mₑ": 0.28, "electron_masses_by_direction_mₑ": {"along b": 0.18, "along c": 0.2, "normal to the bc plane": 3.8}, "electron_density_of_states_mass_mₑ": 0.43, "effective_density_of_conduction_states_at_300_K_per_cm3": 7.1e+18, "conduction_bottom_at": "zone-boundary point k = (0.5, 0, 0)", "distance_to_the_next_conduction_band_eV": 0.61, "hole_mass_mₑ": 1.3, "hole_masses_by_direction_mₑ": {"along b": 0.79, "at 5° from c": 1.2, "at 5° from the normal to the bc plane": 4.9}, "hole_density_of_states_mass_mₑ": 3.4, "effective_density_of_valence_states_at_300_K_per_cm3": 1.6e+20, "valence_top_at": "near k = (0.11, 0.39, −0.06)", "distance_to_the_next_valence_band_eV": 0.0}, "structure": {"cell": {"a": 13.335, "b": 8.1, "c": 6.882, "beta": 99.57}, "sites": [["Cs", "4e", 0.1765, 0.1185, 0.318], ["Ag", "4e", 0.0861, 0.7468, 0.5308], ["Ag", "4e", 0.2646, 0.6419, 0.3505], ["Bi", "4e", 0.4972, 0.1296, 0.7538], ["S", "4e", 0.0866, 0.5443, 0.2771], ["S", "4e", 0.3759, 0.6378, 0.0482], ["S", "4e", 0.3783, 0.1243, 0.0446]], "relaxed_in": "r²SCAN+rVV10", "starting_structure": "a measured one from the Crystallography Open Database"}, "ground_state": {"method": "r²SCAN+rVV10", "program": "dft", "energy_above_hull_meV_per_atom": 0, "magnetic_order": "none"}, "notes_on_the_results": {"notes": ["The remaining notes are on the crystal's structure and ground state.", "The ground state's band edges weren't searched for again with spin–orbit coupling, so its gap with that may be too wide."]}, "run_times": {"this_property": ["r²SCAN+rVV10 single point with band energies, 7 runs (28 atoms, 18 k-points): from 11 s (bands at 1 k-point) to 2.2 min (bands at 320 k-points) on 16 vCPUs (AMD EPYC), summing to 8.2 min.", "BoltzTraP2, band interpolation and Boltzmann transport (28 atoms, 7 bands, 695 irreducible k-points): 11 s on 4 vCPUs (AMD EPYC).", "Together these used 2.2 vCPU-hours."]}}